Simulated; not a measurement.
{"formula": "Sc8Fe2Ag", "space_group": "Imm2", "property": "relaxed structure and formation energy", "method": {"name": "r²SCAN", "program": "dft", "known_error": "On magnetic metals in our tests, it missed measured formation enthalpies by 0.08 eV per atom and volumes by 2% on average. Its competing phases and elements may have used any of our builds. Put on one zero, their energies agreed within 0.13 meV per atom in nine of ten, but about one magnetic run in fifty ended in another state."}, "notes": ["A learned potential took the relaxation's first steps, and DFT finished it. No distortion of lower symmetry was looked for, except any that an order of spins or orbitals brings, so the crystal may be unstable against one.", "The hull is built from a list of measured and predicted phases of these elements, in the same method. Most of those were relaxed by a learned potential and then loosely by DFT, which in a few left the potential's cell as it was.", "In our tests the cohesive energies of 22 transition metals missed by 0.4 eV per atom on average, and a compound carries its elements' errors in proportion.", "The states at the Fermi level are averaged over about 0.1 eV.", "A label such as Sc1 counts that element's sites, in the structure's order.", "The formation energy is relative to hcp Sc (ferromagnetic in r²SCAN, unlike the real metal; the moments lower that metal by about 40 meV per Sc atom), ferromagnetic bcc Fe and fcc Ag.", "Our list of phases has no other structure of this formula, so none was compared.", "r²SCAN puts the magnetic metals Cr, Fe and Co too low in energy beside many of their compounds, so one that has been made can seem unstable, most of all where that element is among its competing phases. In our tests, the formation energies of CoSb, Co₂P, Zr₂Co, HfCo₂, FeGe, FeSi and Cr₃Si lay about 0.1 to 0.2 eV per atom above measured ones, but those of Pt's alloys with Cr or Fe (CrPt₃, FePt, FePt₃ and Fe₃Pt) lay about as far below.", "r²SCAN can give a metal moments that are too large, or that the real one lacks, and can choose the wrong order."], "structure": {"cell": {"a": 4.825, "b": 14.583, "c": 6.523}, "sites": [["Sc", "2a", 0, 0, 0], ["Sc", "2b", 0, 0.5, 0.2117], ["Sc", "4d", 0, 0.1619, 0.6269], ["Sc", "4d", 0, 0.2098, 0.0974], ["Sc", "4d", 0, 0.3876, 0.7822], ["Fe", "4d", 0, 0.3335, 0.4026], ["Ag", "2a", 0, 0, 0.4154]], "relaxed_in": "r²SCAN", "before_relaxation": {"source": "a calculated one from the Alexandria database", "space_group": "Imm2", "cell": {"a": 4.863, "b": 14.456, "c": 6.305}, "sites": [["Sc", "2a", 0, 0, 0], ["Sc", "2b", 0, 0.5, 0.2225], ["Sc", "4d", 0, 0.164, 0.64], ["Sc", "4d", 0, 0.2119, 0.1074], ["Sc", "4d", 0, 0.3872, 0.7698], ["Fe", "4d", 0, 0.3309, 0.4095], ["Ag", "2a", 0, 0, 0.4261]]}}, "values": {"formation_energy_eV_per_atom": -0.016, "energy_above_hull_meV_per_atom": 82, "cohesive_energy_eV_per_atom": 4.05, "band_gap_eV": 0.0, "states_at_fermi_level_per_eV_per_atom": 0.77, "unenhanced_sommerfeld_coefficient_mJ_per_K2_per_mol_of_atoms": 1.82, "density_g_per_cm3": 4.19, "volume_Å3_per_atom": 20.86, "magnetic_order": "antiferromagnetic", "kind_of_order_is_decided_in_this_method": true, "net_moment_μB_per_formula_unit": 0.0, "dimensions_of_bonding": 3, "is_polar": true, "nearest_neighbours_Å": {"Sc–Fe": 2.6, "Sc–Ag": 2.71}, "neighbours": {"Sc1": "1 Ag at 2.71 Å and 10 Sc at 3.06 to 3.45 Å", "Sc2": "2 Fe at 2.73 Å (126° apart), 8 Sc (2 at 3.06, 2 at 3.25 and 4 at 3.42 Å) and 2 Ag at 3.09 Å [distorted cuboctahedron]", "Sc3": "1 Ag at 2.73 Å, 3 Fe (1 at 2.90 and 2 at 3.01 Å) and 10 Sc at 3.06 to 3.52 Å", "Sc4": "3 Fe (1 at 2.69 and 2 at 2.80 Å) and 8 Sc at 3.05 to 3.52 Å", "Sc5": "1 Fe at 2.60 Å, 2 Ag at 3.04 Å and 10 Sc at 3.05 to 3.45 Å", "Fe": "8 Sc at 2.60 to 3.01 Å", "Ag": "9 Sc at 2.71 to 3.09 Å"}, "lowest_mixture_of_other_formulas": [{"formula": "Sc", "share_of_atoms": 0.455}, {"formula": "Sc2Ag", "space_group": "Fd-3m", "share_of_atoms": 0.273, "formation_energy_eV_per_atom": -0.195, "structure_is_from": "Alexandria"}, {"formula": "ScFe2", "space_group": "Fd-3m", "share_of_atoms": 0.273, "formation_energy_eV_per_atom": -0.164, "structure_is_from": "the Materials Project"}], "energy_above_that_mixture_meV_per_atom": 82}, "run_times": {"relaxation_and_ground_state": ["The learned potential PET-OMat, first guess at the structure, which DFT may not use (11 atoms): 10 s on 4 vCPUs (AMD EPYC).", "r²SCAN single point, 4 runs (11 atoms): from 18 s (200 k-points, light settings) to 51 s (200 k-points, spin-polarised, light settings) on 4 vCPUs (AMD EPYC), summing to 2.5 min.", "r²SCAN single point, 27 runs (spin-polarised): from 12 s (11 atoms, 240 k-points, light settings) to 87 s (22 atoms, 120 k-points, light settings) on 16 vCPUs (AMD EPYC), summing to 20 min.", "r²SCAN relaxation, 5 runs (spin-polarised): from 37 s (11 atoms, 200 k-points, 5 steps) to 2.2 min (22 atoms, 100 k-points, 6 steps) on 16 vCPUs (AMD EPYC), summing to 7.2 min.", "r²SCAN single point, 2 runs (11 atoms, spin-polarised, light settings): 36 s (200 k-points) and 44 s (240 k-points) on 16 vCPUs (AMD EPYC).", "r²SCAN single point with band energies (11 atoms, 432 k-points, bands at 278 k-points, spin-polarised): 69 s on 16 vCPUs (AMD EPYC).", "Together these used 8.0 vCPU-hours."]}}